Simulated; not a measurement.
{"formula": "Ca2Ni3IrSn4", "space_group": "P-4m2", "property": "Mössbauer parameters", "of": {"nucleus": "193Ir"}, "method": {"name": "r²SCAN", "program": "dft", "known_error": "These runs use the DFT code's usual PAW data, as the ground state did."}, "notes": ["The hyperfine field rests on the calculated magnetic order, leaves out its orbital and dipolar parts, which can be as large, and isn't given as a value. It has hardly been tested at this nucleus, and may be several times off.", "Spin–orbit coupling is left out, which can move the gradients at and beside Ir and Sn. In our tests it moved some heavy elements' by next to nothing, and Bi's in Bi₂Se₃ by over half.", "The gradients are those of the magnetic state, whose order, uneven filling of the orbitals or slight distortion can give a site a gradient or an asymmetry that the structure's symmetry forbids."], "caution": "The crystal's structure or ground state is in some doubt; see the notes after the results.", "values": {"sites": {"Ir": {"isomer_shift_mm_per_s": -0.23, "quadrupole_splitting_mm_per_s": -0.38, "Vzz_1e21_V_per_m2": -2.48, "asymmetry": 0, "Vzz_axis": "along c", "contact_hyperfine_field_T": null}}}, "structure": {"cell": {"a": 4.34, "c": 10.625}, "sites": [["Ca", "2g", 0, 0.5, 0.2465], ["Ni", "1a", 0, 0, 0], ["Ni", "2g", 0, 0.5, 0.6296], ["Ir", "1b", 0.5, 0.5, 0], ["Sn", "1c", 0.5, 0.5, 0.5], ["Sn", "1d", 0, 0, 0.5], ["Sn", "2g", 0, 0.5, 0.8651]], "relaxed_in": "r²SCAN", "starting_structure": "a calculated one from the Alexandria database"}, "ground_state": {"method": "r²SCAN", "program": "dft", "energy_above_hull_meV_per_atom": 47, "magnetic_order": "antiferromagnetic", "kind_of_order_is_decided_in_this_method": false}, "notes_on_the_results": {"notes": ["The parameters are for atoms at rest. Velocities are for the γ ray of 73 keV. The splitting has the sign of eQVzz, for the ground level's tabulated quadrupole moment Q of +751 mb (Stone, IAEA, INDC(NDS)-0833, 2021).", "At Ir, a coarser mesh of k-points changes the quadrupole splitting by 0.03 mm/s.", "At Ir the calculation gives a contact hyperfine field of zero.", "By Löwdin's projections in the DFT code, Ir's d orbitals hold 8.23 electrons, and dxy + dx²−y² − (dxz + dyz)/2 − dz² is −0.14, with z along the axis of Vzz. These counts move charge from anions to cations, so they compare only between sites with like neighbours, and to about 0.03 electron. A positive imbalance makes Vzz more positive, but uneven p orbitals, which aren't counted, often outweigh it.", "The isomer shift is against Ir metal, from the density at the nucleus by a straight line that is fitted to the measured shifts of 7 sites. So few sites make the known error itself unsure, and five of them are complex ions, which we calculated in salts of our own choice.", "The remaining notes are on the crystal's structure and ground state.", "The magnetic order is undecided, since the lowest states are too close to rank with confidence. DFT often gives a metal weak moments that the real one lacks, so this one's may not be real."]}, "run_times": {"this_property": ["r²SCAN single point with electric field gradients (20 atoms, 512 k-points, spin-polarised): 3.0 min on 16 vCPUs (Intel Xeon).", "r²SCAN single point with electric field gradients on a coarser k-mesh as a check (20 atoms, 243 k-points, spin-polarised): 6.5 min on 4 vCPUs (Intel Xeon).", "r²SCAN single point (20 atoms, 243 k-points, spin-polarised): 2.1 min on 16 vCPUs (AMD EPYC).", "Together these used 1.8 vCPU-hours."]}}